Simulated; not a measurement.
{"material": "an amorphous solid of 65.0% TeO₂, 15.0% Li₂O, 20.0% ZnO by moles", "nominal_atomic_percent": {"Li": 10.71, "O": 58.93, "Te": 23.21, "Zn": 7.14}, "how_its_cells_were_made": "The learned potential PET-MAD-S 1.6 cooled 6 melts of about 99 atoms (starting temperature 3400 to 3700 K) at 94 to 100 K/ps, with its pressure corrected to DFT's, to 45% of their starting temperature, and then to 300 K in a few ps. VASP, in r²SCAN+rVV10 without spin, then relaxed each glass's atoms and volume at 0 K. Springs kept the hot anions from pairing. So fast a quench leaves more disorder than a real glass has, and the composition may really crystallise or unmix.", "cell": "Number 6 of 6. One cell's values scatter about the glass's.", "atoms_in_the_cell": {"Li": 12, "O": 61, "Te": 24, "Zn": 7}, "structure": {"method": "A learned potential's quench, last relaxed in r²SCAN+rVV10 by our DFT code.", "cubic_cell_side_angstrom": 11.578, "positions_angstrom": {"Li": [[10.03, 6.57, 8.37], [6.02, 0.36, 7.9], [2.27, 4.84, 3.49], [3.99, 2.74, 3.4], [2.87, 9.24, 9.87], [8.37, 9.42, 6.63], [0.7, 4.49, 7.58], [4.59, 5.96, 3.7], [8.74, 3.5, 1.66], [3.13, 7.01, 5.44], [9.8, 2.57, 6.27], [4.67, 0.9, 5.52]], "O": [[7.69, 0.59, 8.95], [9.73, 10.34, 8.98], [10.03, 2.22, 1.17], [0.01, 3.44, 9.21], [5.34, 10.99, 1.32], [3.44, 5.22, 5.14], [3.56, 7.17, 7.52], [0.36, 10.8, 5.49], [8.88, 4.36, 3.41], [8.27, 2.15, 5.18], [6.33, 6.88, 7.6], [2.6, 1.86, 9.75], [4.82, 7.63, 4.82], [11.23, 3.39, 5.25], [11.45, 1.13, 3.51], [7.13, 6.57, 0.59], [11.43, 6.05, 7.05], [2.6, 4.77, 11.51], [0.09, 0.61, 10.14], [0.43, 6.99, 1.23], [10.87, 1.3, 7.53], [2.06, 3.28, 6.51], [1.91, 2.82, 3.62], [3.68, 6.88, 1.22], [9.12, 3.17, 7.94], [4.82, 2.85, 0.32], [4.59, 2.76, 5.22], [0.13, 4.44, 2.3], [10.31, 7.62, 9.85], [6.42, 8.29, 2.5], [5.72, 10.88, 10.21], [9.13, 11.07, 5.98], [6.98, 2.82, 2.59], [9.47, 7.87, 6.81], [2.2, 4.96, 8.67], [10.98, 11.13, 1.41], [2.85, 10.4, 6.91], [3.87, 9.5, 3.05], [2.48, 10.98, 9.44], [8.17, 5.07, 6.32], [2.94, 11.54, 4.51], [9.59, 5.32, 0.73], [10.35, 6.62, 4.44], [7.44, 8.46, 5.09], [2.15, 6.91, 3.53], [8.4, 0.07, 2.17], [4.98, 0.87, 3.3], [6.36, 0.19, 6.08], [7.16, 3.85, 10.45], [1.11, 10.05, 3.15], [4.72, 8.44, 9.5], [7.26, 1.44, 0.24], [1.83, 7.64, 9.79], [7.11, 9.55, 8.12], [6.52, 5.64, 3.2], [3.89, 4.42, 2.48], [1.27, 2.35, 0.36], [4.28, 1.06, 7.62], [0.18, 9.32, 7.83], [8.54, 5.66, 9.04], [3.41, 9.68, 0.05]], "Te": [[7.79, 0.31, 4.95], [1.75, 0.71, 11.04], [10.37, 2.04, 9.19], [11.1, 7.47, 5.94], [5.24, 9.56, 11.5], [1.05, 2.14, 5.13], [7.66, 4.37, 8.01], [7.27, 3.78, 4.15], [3.7, 11.31, 2.49], [3.86, 3.96, 6.42], [2.54, 0.54, 7.94], [7.78, 10.46, 9.63], [5.85, 9.02, 4.2], [7.71, 6.83, 2.33], [11.25, 9.17, 9.64], [2.07, 9.98, 5.19], [4.29, 4.91, 0.75], [5.23, 8.37, 7.68], [3.15, 6.44, 9.32], [9.42, 0.53, 0.67], [11.02, 10.86, 3.37], [6.1, 2.29, 10.61], [11.47, 5.29, 0.61], [2.19, 7.82, 1.93]], "Zn": [[0.37, 2.44, 2.04], [10.65, 4.79, 4.05], [10.73, 10.95, 7.18], [8.2, 5.58, 10.92], [6.56, 0.96, 2.05], [1.79, 3.61, 10.14], [7.8, 6.95, 6.23]]}}, "density": {"method": "The volume that VASP's r²SCAN+rVV10 gave after the learned potential's quench.", "known_error": "It was 4% from the measured density (root mean square) in 45 oxide glasses and dense films.", "g_per_cm3": 4.9}, "thermal_conductivity": {"method": "Calculated by the harmonic theory of Allen and Feldman, in r²SCAN+rVV10 without spin, by our plane-wave PAW DFT code. That relaxed the cell's atoms again at its volume, to 0.003 eV/Å, and found its force constants by perturbation theory, at 500 eV and Γ. They were interpolated to 4×4×4 wavevectors, with the long-ranged forces of the Born charges. A mode's diffusivity sums its couplings to the others by the heat flux, and we gave that sum's delta function a Gaussian's standard deviation of 0.91 meV, which is four spacings of the lower half of the modes. The modes have Bose–Einstein statistics, and the structure is frozen at every temperature. Anharmonicity, the long free paths of sound waves, any electrons' heat and a film's interfaces are left out.", "known_error": "It usually reads low, and it failed its check on films. For about 55 bulk oxide glasses at room temperature, it gave a median 0.8 of the measured value, and 0.65 to 1.1 for eight in ten. About a quarter of those were measured as diffusivities, which we multiplied by our own heat capacities. For 19 oxide and nitride films the median was 0.8 too, but that range was 0.5 to 1.6, and it predicted the changes between one laboratory's films no better than assuming none. In–Zn and In–Ga–Zn oxides read 0.45 to 0.75, and no oxide of Hf or Zr could be checked. Other temperatures are nearly unchecked, and the cold values can be much lower still, as Si₃N₄'s was at 100 K.", "at_300_k_w_per_m_k": 0.461, "along_x_y_and_z_at_300_k_w_per_m_k": [0.484, 0.423, 0.475], "by_temperature_w_per_m_k": {"100 K": 0.281, "150 K": 0.352, "200 K": 0.401, "250 K": 0.436, "300 K": 0.461, "400 K": 0.493, "500 K": 0.511, "600 K": 0.521}}, "dielectric_response": {"method": "Perturbation theory in r²SCAN+rVV10 by our DFT code, on a shifted 2×2×2 mesh, with the ions' part from the harmonic modes at Γ. One soft mode can dominate that part in a cell.", "known_error": "These weren't themselves checked against measurements. In 356 oxide cells both constants were a median 2% above those of a method in VASP, whose static constant erred by about 25% against measured oxides. That one was 1.6 to 1.8 times too high for five of nine films with much La or Zr, and only 0.4 to 0.6 of the four highest measured constants, those of Nb₂O₅, SrTa₂O₆, LaLuO₃ and a bismuth borate.", "electronic_dielectric_constant": 3.87, "static_dielectric_constant": 13.8, "mean_born_charges_e": {"Li": 1.13, "O": -1.92, "Te": 3.65, "Zn": 2.31}}, "run_times": ["r²SCAN+rVV10 relaxation, perturbation theory with a field and Allen–Feldman sums in our DFT code (104 atoms): 985 s on 16 vCPUs (AMD EPYC)."]}